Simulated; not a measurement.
{"fragment": "SiFI3", "formula": "SiFI3", "face": "NiSi(111)", "about": "Part of a network of reactions for the thermal atomic layer deposition of NiSi on itself. The slab was cut from the crystal at rev-vdW-DF2's lattice (a = 5.156, b = 3.364, c = 5.600 Å), and is 8.2 Å thick, with its lowest 57% of atoms held and Ni and Si outermost. In rev-vdW-DF2 it had the lowest surface energy, by only 1 to 3%, of 39 endings of 9 low-index faces that aren't polar, each in its smallest cell, at chemical potentials midway between those of the film's equilibria with its two neighbouring solids. In rev-vdW-DF2's tests of this slab with Cl, CO and an adatom, a finer k-mesh than the energies' moved an energy of adsorption by up to 0.01 eV (0.8%), a wider cell (where the site was the same) by 0.009 eV (0.7%), and more held layers by 0.03 eV (2.3%), where the percentages are of those energies' mean size.", "method": "Plane-wave PAW DFT. rev-vdW-DF2 made the structures and vibrations, from starts that learned potentials proposed, and r²SCAN+rVV10, optB88-vdW and RPBE are single points on those structures. optB88-vdW is close kin to rev-vdW-DF2, so their agreement shows little, and RPBE has no dispersion, so it binds large fragments too weakly. A star marks what is adsorbed. Each fragment is alone in its cell on a clean face, where a film that grows is crowded and rough. Energies are electronic, with no zero-point energy unless they say so. The slab is Ni42Si48, with its lowest 51 atoms held, in a cell of 1.16 nm² by 27.5 Å, with a dipole correction. Its k-mesh is 2×2 shifted for structures and 3×3 shifted for energies, which are extrapolated from a Gaussian smearing of 0.2 eV. Each energy had a search for lower electronic states. rev-vdW-DF2's also tested for a magnet, and the other methods have spin only where it found one. Free molecules and solids were relaxed in rev-vdW-DF2 too, in cells and meshes of their own, and each method has one cutoff for them and the slab. Atoms count as bonded within 1.22 times the sum of their covalent radii plus 0.1 Å, and hollows of different stacking aren't told apart. Wavenumbers are with the slab held still, so by the reduced mass the stretch of a bond to one of its atoms is too low, by up to about half where that atom is much the lighter.", "search": "The learned potential PET-MAD relaxed 112 starts, which were made by bringing the free molecule down onto the face, so a form that lies behind a barrier isn't among them. It then tried 96 changes to the lowest. Another learned potential relaxed 144 more starts. DFT relaxed 5 of the proposed structures.", "known_errors": ["Against 9 binding energies of H, O and small molecules on Ru, Rh and Ir, derived from measurements, the mean absolute error was 0.33 eV (29% of the mean size) in rev-vdW-DF2, 0.49 (43%) in r²SCAN+rVV10, 0.33 (29%) in optB88-vdW and 0.29 (25%) in RPBE. In rev-vdW-DF2, all of them were too strong. RPBE's error is mostly that of NH₃ and two alkanes, which it binds too weakly or not at all. In rev-vdW-DF2, 7 differences between them of over 0.2 eV (0.61 on average) were 25% off, and 100% had the right sign. So rev-vdW-DF2 missed our pass mark (0.2 eV and 25%, with differences under 50% off and 85% right in sign). Trends between faces are barely tested. No measured case had a halogen, a precursor or a large ligand, or was on Mo or a compound.", "A random 75 early fragments were searched again, about three times as hard and from another seed. In rev-vdW-DF2 that found a state over 0.1 eV lower (3% of a mean formation energy) in 6 of them, by at most 0.8 eV. The larger ones among them had had about 50 to 65 starts on PET-MAD, where later ones have 112."], "adsorption_energy_eV": {"reaction": "SiFI3(g) → SiFI3*", "rev-vdW-DF2": -0.73, "r²SCAN+rVV10": -0.77, "optB88-vdW": -0.83, "RPBE": 0.3, "range": "1.13 eV, 172% of their mean size (0.10 eV without RPBE)", "signs": "differ, but only by RPBE's"}, "formation_energy_eV": {"reaction": "HF(g) + SiH4(g) + 3 HI(g) → SiFI3* + 4 H2(g)", "rev-vdW-DF2": -3.89, "r²SCAN+rVV10": -4.1, "optB88-vdW": -4.11, "RPBE": -2.51, "range": "1.60 eV, 44% of their mean size (0.22 eV without RPBE)", "signs": "agree"}, "desorption": {"about": "Whole, by detailed balance with an ideal gas, assuming that every collision sticks with no barrier, on 15 sites a nm². It may react sooner. The adsorbate's atoms vibrate harmonically on a rigid slab, with imaginary modes and those under 50 cm⁻¹ raised to that, which understates the entropy of what is loosely bound.", "°C": [200, 300, 400], "rev-vdW-DF2_zero_point_change_on_adsorbing_eV": 0.01, "free_energy_of_adsorption_at_10_Pa_eV": {"rev-vdW-DF2": [0.63, 0.9, 1.16], "r²SCAN+rVV10": [0.58, 0.85, 1.11], "optB88-vdW": [0.52, 0.79, 1.05]}, "log10_rate_constant_per_s": {"rev-vdW-DF2": [10.3, 11.4, 12.2], "r²SCAN+rVV10": [9.8, 11.0, 11.8], "optB88-vdW": [9.1, 10.5, 11.4], "range": [1.2, 0.9, 0.8]}, "unbound_at_this_structure_or_too_weakly_bound_for_a_rate_in": ["RPBE"]}, "in_rev-vdW-DF2": {"bonded": "no bond to the slab", "bonds_to_the_slab_Å": "none, and the nearest contact is 3.14 Å", "own_bonds_Å": {"F1–Si2": 1.6, "Si2–I3": 2.43, "Si2–I4": 2.49, "Si2–I5": 2.44}, "bader_charge_e": 0.05, "bader_charges_e": {"F1": -0.85, "Si2": 2.1, "I3": -0.43, "I4": -0.36, "I5": -0.42}, "work_function_eV": {"clean": 4.92, "with_it": 4.74}, "largest_move_of_a_slab_atom_Å": 0.09, "wavenumbers_cm-1": "8 10 16 22 30 36 67 69 109 172 177 216 381 415 856", "poses_and_their_eV_above_it_on_the_structures_mesh": [["no bond to the slab", 0.0], ["I to 1 Si", 0.01], ["no bond to the slab", 0.1], ["I to 1 Si", 0.13]], "structure_Å": "F1 0.00 0.00 5.42; Si2 0.23 -0.39 3.88; I3 0.06 -2.80 3.65; I4 -1.64 0.72 2.66; I5 2.40 0.45 3.17"}, "run_times": ["a search for a fragment's poses with the learned potential PET-MAD (95 atoms): 589 s on 16 vCPUs (AMD EPYC).", "relaxations with a learned potential, and not DFT (95 atoms): 17 s on one shared H100.", "rev-vdW-DF2 relaxation of a slab, 6 runs (90 to 95 atoms): 40 to 234 s each on 16 vCPUs (AMD EPYC, Intel Xeon).", "rev-vdW-DF2 single point on a slab, with a search for lower electronic states, 4 runs (90 to 95 atoms): 25 to 369 s each on 16 vCPUs (AMD EPYC).", "r²SCAN+rVV10 single point on a slab, with a search for lower electronic states, 2 runs (90 to 95 atoms): 171 to 181 s each on 16 vCPUs (AMD EPYC).", "optB88-vdW single point on a slab, with a search for lower electronic states, 2 runs (90 to 95 atoms): 38 to 70 s each on 16 vCPUs (AMD EPYC).", "RPBE single point on a slab, with a search for lower electronic states, 2 runs (90 to 95 atoms): 40 to 52 s each on 16 vCPUs (AMD EPYC).", "rev-vdW-DF2 force constants of an adsorbate by finite differences in the DFT code (95 atoms): 367 s on 16 vCPUs (AMD EPYC)."]}